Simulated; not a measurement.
{"formula": "Sr2Co2O5", "space_group": "Cm", "property": "band gap and magnetic moments under pressure", "method": {"name": "r²SCAN+U (U = 2.3 eV on Co), from cells of slightly less and more volume with the shape and atoms relaxed, at 0 K", "program": "dft", "known_error": "In our tests of r²SCAN on nine mostly stiff crystals without moments, the gap's dE/d ln V was on average 1.0 eV from the measured one and its dE/dP 7 meV per GPa, though a soft crystal's error per GPa can be many times that, and those tests say nothing of a magnet's slopes."}, "notes": ["The remaining notes are on the crystal's structure and ground state.", "In our tests on oxides, the gap in r²SCAN with a U missed measured ones by 0.5 eV on average, and was about as often too wide as too narrow.", "r²SCAN+U can choose the wrong magnetic order, or give one to a crystal that really has none."], "caution": "Some of these results are doubtful; see the notes after them.", "structure": {"cell": {"a": 8.006, "b": 7.677, "c": 5.596, "beta": 133.46}, "sites": [["Sr", "4b", 0, 0.2483, 0], ["Co", "2a", 0.0394, 0, 0.5343], ["Co", "2a", 0.4659, 0, 0.4494], ["O", "2a", 0.2402, 0, 0.9932], ["O", "2a", 0.3071, 0, 0.5817], ["O", "2a", 0.7589, 0, 0.6625], ["O", "4b", 0.4299, 0.2834, 0.3896]], "relaxed_in": "r²SCAN+U (U = 2.3 eV on Co)", "starting_structure": "a calculated one from the Materials Project"}, "values": {"gap_slope_with_pressure_meV_per_GPa": null, "gap_slope_with_log_volume_eV": null, "least_direct_gap_slope_with_log_volume_eV": null, "log_moment_slope_with_log_volume": 0.27, "hydrostatic_bulk_modulus_GPa": 75.3}, "ground_state": {"method": "r²SCAN+U", "program": "dft", "energy_above_hull_meV_per_atom": 57, "band_gap_eV": 2.05, "magnetic_order": "ferrimagnetic"}, "notes_on_the_results": {"notes": ["With 2% less and more volume (steps of 0.02 in ln V), and the shape and atoms relaxed, in the same magnetic order, the pressure changes by +1.42 and −1.59 GPa, which is a bulk modulus of 75.3 GPa. Each 1% of volume changes a by 0.51%, b by 0.16% and c by 0.30%, and the angles too.", "The r²SCAN+U gap changes by 0 meV when squeezed and by +21 meV when stretched. Those make no single slope. The squeezed side alone gives a dE/d ln V of −0.02 eV and the stretched side 1.05, and neither counts as a result.", "The least direct gap changes by −14 meV when squeezed and by +28 meV when stretched. Those make no single slope. The squeezed side alone gives a dE/d ln V of 0.72 eV and the stretched side 1.42, and neither counts as a result.", "The integral of the spin density's size, which is 0.79 μB per atom, changes by −0.58% when squeezed and by +0.50% when stretched, so d ln m/d ln V is 0.27.", "The remaining notes are on the crystal's structure and ground state.", "The crystal's relaxation began in space group P1 with 9 atoms in the primitive cell, and ended within 0.03 Å of the higher symmetry of space group Cm.", "Another structure of this formula, one from the Materials Project in space group Pnma, lies 55 meV per atom below the crystal.", "Its opposed Co moments are equal, as in an antiferromagnet, and it counts as ferrimagnetic only because no symmetry relates their sites."]}, "run_times": {"this_property": ["r²SCAN+U relaxation in a fixed cell, 11 runs (9 atoms, 7×7×7 k-mesh, spin-polarised): from 17 s (1 step) to 1.8 min (6 steps) on 16 vCPUs (AMD EPYC), summing to 11 min.", "r²SCAN+U single point with band energies, 3 runs (9 atoms, 7×7×7 k-mesh, spin-polarised): from 20 s (bands at 135 k-points) to 31 s (bands at 136 k-points) on 16 vCPUs (AMD EPYC), summing to 71 s.", "Together these used 3.2 vCPU-hours."]}}